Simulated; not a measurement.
{"material": "amorphous SiO₂/largely crystalline HfO₂ with an oxide layer of 75% Y and 25% B", "family": "dipole layers between amorphous silica and largely crystalline hafnia", "design": {"dopant": "Y", "codopant": "B", "share": 25}, "added_cations_1e14_per_cm2": {"B": 1.81, "Y": 5.44}, "method": "Learned potentials made this structure. NEP89 quenched the two films, and PET-MAD relaxed them, and then, with every mass set to 25 u, melted the middle of the stack at 5000 K, held it at 3200 K for 4.5 ps, cooled it to 1400 K in 9 ps and then to 100 K, and relaxed it. r²SCAN at 500 eV (PAW, Γ point, dipole correction) then relaxed it for up to 12 steps, towards 0.12 eV/Å. Atoms tagged 0 stayed where the potentials put them, and those tagged 2 moved as one body. The undoped stacks' and crystalline oxides' values were calculated beforehand in the DFT code, with the same PAW files. A threshold shift is the vacuum step of a blank, which is the same stack with a layer of HfO₂, less this stack's.", "check_against_measurements": "This method missed its check: for six elements, differences between mean shifts were 0.32 V off, where 0.25 was allowed and predicting no change gives 0.44. That supports a large change's direction, and not its size. The other quantities are unchecked. No measured shift was compared for B. Measured with Y alone, in other stacks: −0.14 V for 0.1 nm of its oxide, and −0.22 V for 0.7 nm (Zheng et al., IEEE Transactions on Electron Devices, 2022).", "limits": "There is no silicon channel, gate metal or fixed charge, and the layer was put at the interface by hand. The potentials have no explicit long-range electrostatics. PET-MAD's energies favour large dipoles more than r²SCAN's do, so it probably exaggerates differences between layers. The slab's free faces can set its gap. The melt's height is fixed by an assumed volume for each oxide, which the added thickness mostly repeats.", "note": "This is one small glass. Its step scatters from glass to glass by 0.6 to 1.2 V, depending on the layer, so only the mean of many is a prediction. A state's shares are as the DFT code divides it among the atoms, and another division would give other shares.", "zero_of_the_shifts": "The blank only adds HfO₂ to HfO₂, which should shift nothing, yet its vacuum step lies 0.26 ± 0.05 V from that of the stack with no layer, for an unknown cause. So the zero of these shifts is unsure by about that much, and those from the blank were mostly more negative than the measured ones.", "threshold_shift_of_all_cells_V": {"mean": -0.289, "standard_error": 0.069, "cells": 127, "mean_from_the_stack_with_no_layer": -0.021}, "r2SCAN": {"vacuum_step_hafnia_less_silica_eV": -0.155, "slab_gap_eV": 4.119, "highest_filled_state_shares": {"O": 0.95, "Si": 0.0, "Hf": 0.05, "Y": 0.0, "B": 0.0}, "lowest_empty_state_shares": {"O": 0.57, "Si": 0.06, "Hf": 0.31, "Y": 0.06, "B": 0.01}, "threshold_shift_V": -1.234, "largest_force_left_eV_per_angstrom": 0.097, "dopants": {"B": {"effective_coordination_number": 2.98, "oxygen_bond_angstrom": 1.372, "share_of_its_oxygens_on_Si": 0.0, "share_of_its_oxygens_on_Hf": 0.5}, "Y": {"effective_coordination_number": 5.08, "oxygen_bond_angstrom": 2.247, "share_of_its_oxygens_on_Si": 0.27, "share_of_its_oxygens_on_Hf": 0.62}}, "Si_O_Si_bridges": 44, "oxygens_on_one_Si": 8, "O_O_bonds": 0}, "structure_from_the_learned_potentials": {"cell_angstrom": [10.5, 10.5, 29.0], "elements": "O O O Si O O Si Si O O O O O O Si O O Si Si O O O Si O O Si Si Si Si O O O Si Si O O O O O O O O O Si O Si O O O O O O Si Si Si O Si O Si O Si O O Si O Si Si O O O O O O O Hf O O O Hf O O O Hf O O O O Hf Hf Hf O Hf Hf Hf O Hf Hf O Hf O Hf Hf O O O Hf Hf O O O O O Hf O O O Hf O O O Hf Hf O Hf O Hf Hf O O O O O O O O O Hf O O O O O O O O O O Y Y B B O O Y O O O O Y O Y O Y O", "tags": "00101011101100111000011000001111010101111000110011001100011111110000110021212221121112122211212111211121221221111212221222212111111222112222121211111111111111111111", "positions_angstrom": [[1.993, 1.491, 8.97], [4.124, 2.274, 7.573], [2.406, 8.535, 12.473], [9.264, 4.665, 6.049], [8.727, 8.86, 10.121], [5.684, 2.677, 5.542], [5.029, 9.916, 9.6], [3.628, 4.223, 11.256], [8.017, 0.856, 10.437], [8.797, 4.752, 7.604], [7.765, 7.719, 12.334], [0.786, 5.755, 9.816], [2.145, 7.383, 8.034], [10.11, 0.345, 8.726], [6.505, 5.25, 10.677], [0.12, 9.824, 12.047], [3.424, 3.661, 9.78], [0.971, 0.713, 7.963], [4.201, 2.12, 5.968], [4.209, 0.537, 5.605], [8.827, 8.846, 6.059], [5.914, 2.102, 12.356], [8.681, 10.303, 9.341], [0.707, 1.694, 6.68], [6.186, 9.282, 6.038], [2.077, 8.446, 6.801], [9.853, 7.606, 6.369], [4.667, 9.713, 6.426], [4.417, 1.864, 13.012], [4.906, 8.342, 12.723], [7.657, 4.758, 11.749], [6.528, 4.346, 9.332], [0.854, 7.152, 8.998], [8.919, 3.722, 11.425], [7.365, 2.613, 7.673], [5.0, 5.128, 11.351], [4.688, 10.034, 8.015], [3.73, 9.45, 10.467], [0.408, 6.993, 12.247], [1.033, 8.291, 10.131], [3.928, 0.332, 12.73], [10.065, 7.369, 7.995], [2.804, 2.816, 5.395], [7.881, 3.848, 8.59], [5.48, 0.844, 10.244], [3.041, 2.335, 15.756], [1.689, 9.894, 7.405], [1.978, 3.761, 7.672], [10.238, 4.61, 11.932], [7.01, 6.659, 10.122], [3.549, 8.567, 6.125], [7.71, 10.076, 8.062], [3.8, 9.33, 12.092], [0.877, 5.631, 11.424], [2.926, 2.761, 8.54], [8.186, 3.61, 5.376], [1.425, 3.113, 6.286], [6.2, 8.953, 10.161], [6.638, 0.918, 11.413], [1.842, 1.304, 15.511], [7.433, 8.087, 10.799], [3.506, 3.004, 12.282], [4.198, 2.171, 14.581], [0.934, 8.534, 11.725], [9.304, 6.249, 5.632], [7.235, 2.443, 6.05], [7.643, 9.903, 6.451], [7.726, 0.898, 5.76], [8.913, 3.5, 9.82], [2.446, 5.284, 11.802], [0.268, 4.088, 5.716], [0.856, 7.983, 5.817], [8.329, 4.895, 23.572], [9.446, 8.165, 19.863], [1.785, 3.142, 23.196], [7.667, 4.701, 14.613], [8.327, 1.396, 23.567], [0.313, 10.143, 21.81], [9.7, 8.392, 22.097], [1.867, 1.702, 19.187], [1.622, 8.693, 19.517], [0.311, 3.144, 21.808], [2.89, 8.156, 16.593], [8.25, 7.653, 15.073], [6.749, 8.108, 16.717], [3.036, 10.15, 21.612], [4.111, 8.324, 20.044], [1.786, 10.143, 23.198], [1.786, 6.642, 23.191], [7.036, 6.642, 23.199], [4.284, 8.308, 15.229], [3.64, 3.034, 19.325], [4.452, 8.395, 22.094], [2.818, 10.354, 19.502], [3.08, 8.395, 23.564], [8.338, 0.754, 18.962], [0.105, 8.491, 18.212], [6.198, 0.392, 15.679], [7.032, 3.142, 23.196], [9.753, 9.977, 14.772], [8.694, 3.754, 16.292], [0.402, 3.286, 19.367], [0.637, 1.394, 23.624], [10.462, 3.64, 17.477], [3.08, 4.892, 23.562], [9.699, 1.393, 22.096], [1.204, 5.159, 16.507], [5.888, 8.397, 23.624], [5.562, 3.142, 21.806], [4.261, 1.234, 20.022], [9.738, 1.681, 19.983], [9.43, 2.108, 15.382], [5.95, 1.702, 17.096], [3.038, 6.644, 21.608], [6.599, 6.841, 19.247], [5.564, 6.645, 21.81], [4.447, 1.392, 22.096], [0.639, 4.896, 23.622], [10.075, 5.176, 15.404], [8.287, 10.143, 21.613], [7.035, 10.143, 23.196], [9.698, 4.893, 22.097], [8.33, 8.393, 23.57], [8.479, 6.405, 19.337], [0.639, 8.39, 23.622], [2.886, 6.634, 19.498], [0.06, 0.58, 16.052], [6.339, 3.612, 16.098], [1.342, 6.775, 17.882], [2.052, 4.449, 18.952], [4.252, 5.068, 19.908], [8.286, 6.643, 21.614], [0.314, 6.642, 21.802], [5.888, 4.893, 23.621], [7.965, 2.157, 17.673], [5.498, 3.205, 18.629], [4.451, 4.893, 22.092], [5.886, 1.392, 23.622], [3.033, 3.139, 21.609], [3.078, 1.395, 23.572], [4.028, 6.874, 17.822], [8.284, 3.147, 21.612], [3.702, 9.687, 17.816], [5.566, 10.144, 21.803], [8.971, 7.444, 17.411], [2.226, 6.592, 15.361], [5.334, 5.342, 14.698], [5.617, 8.705, 18.505], [3.824, 6.656, 13.858], [8.014, 7.71, 16.416], [6.364, 4.546, 15.038], [7.963, 5.042, 17.82], [6.454, 0.236, 18.57], [6.319, 9.092, 14.535], [7.062, 10.383, 12.599], [2.508, 3.866, 15.812], [3.852, 2.101, 17.165], [8.894, 2.477, 12.354], [8.883, 6.256, 13.612], [1.205, 9.279, 16.674], [9.178, 0.501, 13.048], [9.775, 4.894, 19.977], [5.773, 5.219, 17.986], [9.63, 10.316, 17.817]]}, "structure_after_r2SCAN": {"cell_angstrom": [10.5, 10.5, 29.0], "elements": "O O O Si O O Si Si O O O O O O Si O O Si Si O O O Si O O Si Si Si Si O O O Si Si O O O O O O O O O Si O Si O O O O O O Si Si Si O Si O Si O Si O O Si O Si Si O O O O O O O Hf O O O Hf O O O Hf O O O O Hf Hf Hf O Hf Hf Hf O Hf Hf O Hf O Hf Hf O O O Hf Hf O O O O O Hf O O O Hf O O O Hf Hf O Hf O Hf Hf O O O O O O O O O Hf O O O O O O O O O O Y Y B B O O Y O O O O Y O Y O Y O", "tags": "00101011101100111000011000001111010101111000110011001100011111110000110021212221121112122211212111211121221221111212221222212111111222112222121211111111111111111111", "positions_angstrom": [[1.993, 1.491, 8.97], [4.124, 2.274, 7.573], [2.301, 8.701, 12.437], [9.264, 4.665, 6.049], [8.678, 8.845, 10.09], [5.684, 2.677, 5.542], [5.0, 9.951, 9.59], [3.647, 4.215, 11.235], [8.007, 0.898, 10.338], [8.797, 4.752, 7.604], [7.666, 7.73, 12.316], [0.82, 5.754, 9.801], [2.145, 7.383, 8.034], [10.11, 0.345, 8.726], [6.51, 5.269, 10.651], [-0.084, 9.83, 11.968], [3.431, 3.682, 9.754], [0.971, 0.713, 7.963], [4.201, 2.12, 5.968], [4.209, 0.537, 5.605], [8.827, 8.846, 6.059], [5.983, 2.143, 12.262], [8.686, 10.299, 9.334], [0.707, 1.694, 6.68], [6.186, 9.282, 6.038], [2.077, 8.446, 6.801], [9.853, 7.606, 6.369], [4.667, 9.713, 6.426], [4.506, 1.852, 12.915], [4.817, 8.25, 12.522], [7.694, 4.8, 11.682], [6.528, 4.352, 9.317], [0.854, 7.152, 8.998], [8.938, 3.744, 11.391], [7.365, 2.613, 7.673], [5.016, 5.116, 11.353], [4.688, 10.034, 8.015], [3.665, 9.511, 10.399], [0.42, 7.017, 12.2], [0.992, 8.315, 10.102], [4.024, 0.316, 12.673], [10.065, 7.369, 7.995], [2.804, 2.816, 5.395], [7.881, 3.848, 8.59], [5.469, 0.879, 10.204], [3.155, 2.42, 15.571], [1.689, 9.894, 7.405], [1.978, 3.761, 7.672], [10.269, 4.618, 11.903], [6.952, 6.688, 10.079], [3.549, 8.567, 6.125], [7.71, 10.076, 8.062], [3.745, 9.338, 12.018], [0.903, 5.646, 11.408], [2.926, 2.761, 8.54], [8.186, 3.61, 5.376], [1.425, 3.113, 6.286], [6.155, 8.982, 10.14], [6.677, 0.944, 11.329], [1.916, 1.464, 15.284], [7.374, 8.111, 10.774], [3.532, 2.973, 12.229], [4.375, 2.171, 14.486], [0.844, 8.615, 11.689], [9.304, 6.249, 5.632], [7.235, 2.443, 6.05], [7.643, 9.903, 6.451], [7.726, 0.898, 5.76], [8.94, 3.516, 9.786], [2.467, 5.28, 11.79], [0.268, 4.088, 5.716], [0.856, 7.983, 5.817], [8.408, 4.966, 23.272], [9.499, 8.225, 19.614], [1.864, 3.213, 22.896], [7.765, 4.79, 14.423], [8.406, 1.467, 23.268], [0.393, 10.214, 21.511], [9.779, 8.464, 21.797], [1.939, 1.718, 18.922], [1.724, 8.724, 19.308], [0.391, 3.216, 21.509], [2.948, 8.234, 16.36], [8.417, 7.838, 14.891], [6.743, 7.801, 16.428], [3.116, 10.221, 21.313], [4.219, 8.391, 19.739], [1.865, 10.214, 22.898], [1.865, 6.713, 22.892], [7.116, 6.714, 22.9], [4.332, 8.314, 14.995], [3.757, 3.102, 19.008], [4.531, 8.466, 21.795], [2.929, 10.404, 19.2], [3.159, 8.466, 23.264], [8.379, 0.755, 18.785], [0.184, 8.55, 18.01], [6.374, 0.282, 15.464], [7.112, 3.214, 22.897], [10.135, 9.996, 14.686], [8.783, 3.731, 16.072], [0.508, 3.289, 19.109], [0.716, 1.465, 23.324], [10.545, 3.481, 17.196], [3.159, 4.964, 23.263], [9.779, 1.464, 21.797], [1.332, 5.151, 16.377], [5.968, 8.468, 23.325], [5.641, 3.213, 21.507], [4.354, 1.302, 19.714], [9.816, 1.74, 19.692], [9.423, 2.042, 15.099], [6.046, 1.659, 16.827], [3.118, 6.716, 21.309], [6.667, 6.83, 18.985], [5.643, 6.716, 21.51], [4.526, 1.464, 21.797], [0.718, 4.967, 23.322], [10.172, 5.185, 15.271], [8.367, 10.215, 21.314], [7.114, 10.214, 22.897], [9.777, 4.965, 21.797], [8.409, 8.464, 23.27], [8.551, 6.431, 19.08], [0.718, 8.462, 23.323], [2.972, 6.753, 19.233], [0.209, 0.696, 15.966], [6.501, 3.502, 15.785], [1.405, 6.85, 17.652], [2.125, 4.454, 18.458], [4.265, 5.126, 19.61], [8.366, 6.714, 21.314], [0.393, 6.714, 21.503], [5.967, 4.964, 23.322], [8.015, 2.133, 17.449], [5.587, 3.307, 18.289], [4.53, 4.964, 21.793], [5.965, 1.464, 23.323], [3.112, 3.21, 21.31], [3.158, 1.466, 23.272], [4.096, 6.952, 17.539], [8.363, 3.218, 21.313], [3.857, 9.729, 17.529], [5.645, 10.215, 21.504], [9.025, 7.49, 17.21], [2.247, 6.633, 15.179], [5.429, 5.363, 14.665], [5.721, 8.693, 18.183], [3.87, 6.57, 13.751], [8.082, 7.684, 16.203], [6.484, 4.54, 14.85], [8.054, 5.054, 17.537], [6.517, 0.222, 18.318], [6.359, 8.986, 14.265], [7.075, 10.386, 12.496], [2.702, 3.977, 15.556], [3.924, 2.105, 16.975], [8.878, 2.478, 12.276], [9.008, 6.332, 13.541], [1.373, 9.481, 16.641], [9.138, 0.586, 13.194], [9.907, 4.95, 19.661], [5.859, 5.318, 17.611], [9.661, 10.342, 17.632]]}, "run_times": ["melt and quench of 2 cells with the learned potential PET-MAD, 64 runs (164 atoms): 1,966 to 5,581 s each on 4 vCPUs (AMD EPYC, Intel Xeon).", "r²SCAN relaxation, 127 runs (164 atoms): 121 to 955 s each on 16 vCPUs (AMD EPYC, Intel Xeon).", "HSE06 single point, 4 runs (164 atoms): 541 to 671 s each on 16 vCPUs (AMD EPYC)."]}